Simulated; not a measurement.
{"formula": "Ba3CeTh2As6", "space_group": "C2/m", "property": "orbital make-up of the electronic states", "method": {"name": "r²SCAN+rVV10, with Löwdin's projections of the states", "program": "our DFT code", "known_error": "In our tests on 61 crystals, our DFT code and VASP agreed within 0.05 eV on a centre and 1 point on a share nine times in ten, but another choice of orbitals often changes a share by 10 to 60% of itself, and typically moves a centre by 0.1 eV, or by 0.3 for an early metal's d and 0.7 for a metal's p."}, "notes": ["Our DFT code projects the states on free atoms' orbitals, made orthogonal by Löwdin's method, and our own script averages over energy, so counts and shares are approximate.", "A shell's centre is the mean energy of the middle 80% of its filled states, over all its element's atoms, and its marks are the means around their 10% and 90% points. Its count includes its share of the bonds, so a formally empty shell has one too.", "Energies are from the valence-band top, and states are counted down to −12 eV, or −17 for Ba 5p, Ce 5d, Th 6d, As 4s and As 4p. A shell may have gaps between its marks, so its centre is a mean and needn't be a level. Weight in a distant band can pull a mark far out, and the centre too.", "The shares of the highest filled and the lowest empty state are means over any states that are degenerate with them. Those within 0.3 eV can differ, since a flatter band nearby can outweigh that state.", "In reality the 5f states of Th are much changed by spin–orbit coupling and by correlation, which are left out, so their figures are only a rough guide.", "The rest of the states lies in shells that aren't named, such as most elements' outer s, or in no orbital, as between the atoms. Most metals' empty p shells aren't projected on, so their neighbours' counts and shares take in part of that weight.", "The empty d shell of Ba is projected on for the shares, and not for the counts.", "The d shells of Ba, Ce and Th are wide enough to take in part of the neighbours' states, so their weight in the filled states can be too high.", "The f shell of Th is empty in the free atom, so its count is mixed in from other states, and its weight in the filled states depends much on the projection.", "The remaining notes are on the crystal's structure and ground state.", "r²SCAN leaves the 4f electron of trivalent Ce at the Fermi level, which can make an insulator a metal. A partly filled 4f shell has several states in r²SCAN, and a calculation can end in one that is up to 0.1 eV per atom above the lowest."], "caution": "The crystal's structure or ground state is in some doubt; see the notes after the results.", "values": {"filled_shells": {"Ba 5p": {"electrons_per_atom": 6.0, "centre_eV": -12.73, "lower_mark_eV": -13.0, "upper_mark_eV": -12.0}, "Ce 5d": {"electrons_per_atom": 2.2, "centre_eV": null, "lower_mark_eV": null, "upper_mark_eV": -0.7}, "Ce 4f": {"electrons_per_atom": 1.0, "centre_eV": -0.49, "lower_mark_eV": -1.3, "upper_mark_eV": -0.2}, "Th 6d": {"electrons_per_atom": 2.4, "centre_eV": null, "lower_mark_eV": null, "upper_mark_eV": -0.8}, "Th 5f": {"electrons_per_atom": 0.5, "centre_eV": -0.74, "lower_mark_eV": -3.8, "upper_mark_eV": -0.2}, "As 4s": {"electrons_per_atom": 1.6, "centre_eV": -9.18, "lower_mark_eV": -9.8, "upper_mark_eV": -8.6}, "As 4p": {"electrons_per_atom": 4.2, "centre_eV": -1.21, "lower_mark_eV": -2.4, "upper_mark_eV": -0.4}}, "shares_within_0.3_eV_of_the_valence_band_top_percent": {"As 4p": 65, "Ce 4f": 12, "Th 5f": 9, "Ba 5d": 7, "Th 6d": 2, "Ce 5d": 1, "the rest": 3}, "shares_within_0.3_eV_of_the_conduction_band_bottom_percent": {"Ce 4f": 89, "Ba 5d": 4, "Th 6d": 3, "As 4p": 2, "Th 5f": 1, "the rest": 1}, "shares_of_the_highest_filled_state_percent": {"As 4p": 58, "Ce 4f": 28, "Th 5f": 12, "the rest": 2}, "shares_of_the_lowest_empty_state_percent": {"Ce 4f": 83, "Ba 5d": 8, "Th 6d": 5, "Ce 5d": 2, "As 4p": 1, "the rest": 1}}, "structure": {"cell": {"a": 7.617, "b": 13.196, "c": 7.903, "beta": 108.75}, "sites": [["Ba", "2a", 0, 0, 0], ["Ba", "4g", 0, 0.333, 0], ["Ce", "2d", 0, 0.5, 0.5], ["Th", "4h", 0, 0.1666, 0.5], ["As", "4i", 0.2407, 0, 0.7117], ["As", "8j", 0.2354, 0.335, 0.7113]], "relaxed_in": "r²SCAN+rVV10", "starting_structure": "a calculated one from the Alexandria database"}, "ground_state": {"method": "r²SCAN+rVV10", "program": "our DFT code", "energy_above_hull_meV_per_atom": 10, "magnetic_order": "none"}, "notes_on_the_results": {"notes": ["Part of Ce 5d lies far down, among the s bands, which pull its lower mark down to −8.6 eV, and can pull its centre too, which comes out at −2.10 eV, so neither is given as a value.", "Part of Th 6d lies far down, among the s bands, which pull its lower mark down to −8.9 eV, and can pull its centre too, which comes out at −2.27 eV, so neither is given as a value.", "The highest energy at which Ba 5p holds most of the states is −12.50 eV, and the next band begins 2.40 eV above that.", "These states are calculated without spin–orbit coupling, which would split Ba 5p, Ce 4f, Th 5f and Th 6d.", "The remaining notes are on the crystal's structure and ground state.", "At its size, the gap in r²SCAN+rVV10 is typically 20 to 40% too narrow, by our tests, and can be under half the real one.", "Its Ce comes out tetravalent, with no moment, which is doubtful in a compound without N, O, F or Cl: in our tests Ce was trivalent in all 30 such compounds that had a gap and a measured structure, though most of their formulas ask for that. So the real crystal, if it exists, may have moments on Ce, and then a narrower gap or none, whatever the method's usual error."]}, "run_times": {"this_property": ["Our DFT code, r²SCAN+rVV10 single point with density of states, 2 runs (12 atoms, 100 k-points, 648-point k-mesh for the density of states): 37 s to 1.7 min each on 16 vCPUs.", "Of these, the runs added for the analysis of the shells (methods run: r²SCAN+rVV10) used 9.9 vCPU-minutes.", "Of these, the runs added for the analysis of the band edges (methods run: r²SCAN+rVV10) used 27 vCPU-minutes.", "A calculation may also rest on runs that weren't added for it."]}}